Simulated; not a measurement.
{"step": "AlCl2* → AlCl* + Cl*", "covered_by": "AlCl*, 10 in the cell, or 9.9 a nm²", "face": "Rh(111)", "about": "Part of a network of reactions for the thermal atomic layer deposition of Rh on itself. The slab was cut from the crystal at rev-vdW-DF2's lattice (a = 3.811 Å), and is 6.6 Å thick, with its lowest 50% of atoms held. In rev-vdW-DF2's tests of this slab with Cl, CO and an adatom, a finer k-mesh than the energies' moved an energy of adsorption by up to 0.01 eV (0.6%), a wider cell (where the site was the same) by 0.04 eV (2.1%), and more held layers by 0.06 eV (3.0%), where the percentages are of those energies' mean size. The clean slab has no moment in rev-vdW-DF2, but r²SCAN+rVV10 has a magnetic state that is 3 meV an atom lower, which isn't used.", "method": "Plane-wave PAW DFT in our DFT code. rev-vdW-DF2 made the structures and vibrations, from starts that learned potentials proposed, and r²SCAN+rVV10, optB88-vdW and RPBE are single points on those structures. optB88-vdW is close kin to rev-vdW-DF2, so their agreement shows little. RPBE has no dispersion, so it binds large fragments too weakly, to the slab and to each other. A star marks what is adsorbed. Energies are electronic, with no zero-point energy unless they say so. PET-MAD ran with D3 dispersion. The slab is Rh64, with its lowest 32 atoms held, in a cell of 1.01 nm² by 27.5 Å, with a dipole correction. Its k-mesh is 2×2 shifted for structures and 3×3 shifted for energies, which are extrapolated from a Gaussian smearing of 0.2 eV. Each energy had a search for lower electronic states. rev-vdW-DF2's also tested for a magnet, and the other methods have spin only where it found one. In a bond or a structure the slab's atoms are marked (s) and the layer's (l), and z is from the slab's highest atom under the layer alone. Atoms count as bonded within 1.22 times the sum of their covalent radii plus 0.1 Å, and hollows of different stacking aren't told apart. Wavenumbers are with the slab held still, so by the reduced mass the stretch of a bond to one of its atoms is too low, by up to about half where that atom is much the lighter. The layer is held still too, so the stretch of a heavy atom's bond to one of its light atoms can be several times too low. The layer's copies are spectators, and whatever the equation names is added to them. Every structure has that same count, which stay whole on the slab but are arranged anew, and its energy is taken against the layer alone, as its own search arranged it, which needn't be the lowest way. What is added can squeeze the spectators into the rest of a small cell, which can cost more than on a wide face at this coverage. Only a metal atom that is added, bare or in a complex, may bond to spectators, and not if one of its ligands is their like. Any other bond to one counts as another species, and so as another step. Whether such a layer would form, or last at a process's temperature, isn't tested here. Each reactant and product is at its lowest found, in a cell of its own with the whole layer.", "the_layer_alone_in_rev-vdW-DF2": {"copies_by_their_bonds": {"Al to 3 Rh": 9, "Al to 4 Rh": 1}, "contacts_of_bonding_length_between_copies": {"Al–Al": 13, "Al–Cl": 10}}, "search": "The learned potential PET-MAD began 36 scans and 80 guesses with the bonds half made, tried tops in 64 further arrangements of the spectators, and refined the lowest.", "known_errors": ["Against 15 barriers of small molecules on Ru, Rh, Ir and NiAl, derived from measurements (three are those of functionals that match molecular beams, one of them RPBE), the mean absolute error was 0.41 eV (46% of the mean size) in rev-vdW-DF2, 0.50 (55%) in r²SCAN+rVV10, 0.35 (39%) in optB88-vdW and 0.16 (18%) in RPBE. On average rev-vdW-DF2 put the 7 from the gas 0.56 eV (77%) too low, the 5 splittings on the surface 0.29 eV (31%) too low and the 3 recombinations 0.28 eV (22%) too high. In rev-vdW-DF2, 29 differences between them of over 0.2 eV (0.87 on average) were 58% off, and 86% had the right sign. So rev-vdW-DF2 missed our pass mark (0.2 eV and 25%, with differences under 50% off and 85% right in sign). RPBE met it. Trends between faces are barely tested. No measured case had a halogen, a precursor or a large ligand, or was on Mo or a silicide.", "In all 26 whole reactions that were checked against tabulated enthalpies (of metal halides, carbonyls and RuO₄), all four methods put the way from the gaseous precursor to the film too far uphill, by a mean 1.6 to 1.9 eV a molecule (47% to 57% of the mean size). Their spread doesn't show this error, and how it's shared among the steps is unknown.", "That check is of clean faces. Among spectators only two values were checked, water's binding among O on Ru and CO's barrier to burning among O on Rh (with 0.44 of a layer, against the measured 0.5), and the mean absolute error was 0.18 eV (20% of the mean size) in rev-vdW-DF2, 0.33 (37%) in r²SCAN+rVV10, 0.18 (21%) in optB88-vdW and 0.27 (30%) in RPBE. These are too few for a pass.", "A lower arrangement may exist. A fragment that is no step's reactant has seldom had such a start.", "Of 161 random states and tops on covered faces, a search twice as long from another seed found one lower by over 0.1 eV for 29 (18%), by 1.12 eV at most, and only a higher one for 25. It found one for 1 of the 2 that had none.", "In 14 random cases with no spin in the narrower cells, VASP's r²SCAN+rVV10 gave the saddles' heights over their two ends within 0.008 eV of this program's on average (1.0% of their mean size), and 0.04 eV at worst."], "outcome": "Its barrier is unknown, which doesn't show that the step is slow. The search with the potential found no path from these reactants to these products. That may mean that the layer leaves it no room or reacts with it, or only that the search failed.", "reaction_energy_eV": {"covered": {"rev-vdW-DF2": 2.35, "r²SCAN+rVV10": 2.1, "optB88-vdW": 2.81, "RPBE": 3.68, "range": "1.58 eV, 58% of their mean size (0.71 eV without RPBE)", "signs": "agree"}, "clean": {"rev-vdW-DF2": -0.22, "r²SCAN+rVV10": -0.27, "optB88-vdW": -0.14, "RPBE": -0.07}}, "notes": ["AlCl2* is bound differently on the clean face (Al to 3 Rh; Cl to 1 Rh), so the two faces' values are of unlike states."], "doubts": ["Some of these results are doubtful; see the notes after them."], "notes_on_the_results": {"doubts": ["In rev-vdW-DF2 2 of 6 starts of AlCl2* didn't stay as they were. The lowest of those bonded to a spectator, or changed or pushed off one, 0.59 eV below the given state, which may be short-lived.", "In rev-vdW-DF2 1 of 3 starts of AlCl2* on the clean face didn't stay as they were. The lowest of those became AlCl* + Cl*, 0.01 eV above the given state, which may be short-lived."]}, "run_times": ["a search for a fragment's layers with the learned potential PET-MAD (96 atoms): 2,758 s on 16 vCPUs (AMD EPYC).", "anneals by molecular dynamics, and relaxations with a learned potential, and not DFT (84 atoms): 102 s on one shared H100.", "relaxations with a learned potential, and not DFT (84 atoms): 2 s on one shared H100.", "rev-vdW-DF2 relaxation of a slab in our DFT code, 4 runs (84 atoms): 61 to 103 s each on 16 vCPUs (AMD EPYC).", "rev-vdW-DF2 single point on a slab in our DFT code, with a search for lower electronic states (84 atoms): 257 s on 16 vCPUs (AMD EPYC).", "a search for a fragment's poses with the learned potential PET-MAD (67 atoms): 297 s on 16 vCPUs (Intel Xeon).", "a search for a step's saddles with the learned potential PET-MAD, 2 runs (67 to 87 atoms): 242 to 5,157 s each on 16 vCPUs (AMD EPYC, Intel Xeon).", "a search for a fragment's poses among spectators with the learned potential PET-MAD (87 atoms): 926 s on 16 vCPUs (Intel Xeon)."]}